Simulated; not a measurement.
{"formula": "ZnGa2Te4", "space_group": "P-42m", "property": "band gap", "method": {"name": "HSE06, without phonons or spin–orbit coupling, but for the values that name the coupling", "program": "dft", "known_error": "In our tests on 150 semiconductors to which it gave 1 to 4 eV, HSE06 missed the measured gap by 0.3 eV on average, and was up to about 1 eV too narrow in ionic ones."}, "notes": ["The change that spin–orbit coupling makes to the gap is from HSE06 made self-consistent with it.", "In our tests on 16 gaps under 4 eV, HSE06 with the coupling was 0.2 eV narrower than measured on average, and it can be 1 eV narrower in an ionic crystal."], "caution": "The crystal's structure or ground state is in some doubt; see the notes after the results.", "values": {"band_gap_eV": 1.41, "gap_type": "direct", "valence_top_at": "Γ", "conduction_bottom_at": "Γ", "least_direct_gap_eV": 1.41, "band_gap_with_spin_orbit_eV": 1.08, "gap_type_with_spin_orbit": "indirect", "least_direct_gap_with_spin_orbit_eV": 1.13}, "measured": ["Measured on ZnGa2Te4 (defect chalcopyrite, I-4): band gap 1.35 eV (298 K).", "Measured on ZnGa2Te4 (defect chalcopyrite, I-4): band gap 1.35 eV (298 K, structure uncertain).", "Measured on ZnGa2Te4 (defect chalcopyrite (uncertain)): band gap 1.35 eV (298 K).", "Measured on ZnGa2Te4 (defect chalcopyrite, I-4): band gap 1.35 eV (298 K, structure assignment uncertain)."], "structure": {"cell": {"a": 5.906, "c": 6.006}, "sites": [["Zn", "1a", 0, 0, 0], ["Ga", "2f", 0.5, 0, 0.5], ["Te", "4n", 0.2679, 0.2679, 0.2324]], "relaxed_in": "r²SCAN+rVV10", "starting_structure": "a calculated one from the Alexandria database"}, "ground_state": {"method": "r²SCAN+rVV10", "program": "dft", "energy_above_hull_meV_per_atom": 7, "band_gap_eV": 1.01, "band_gap_with_spin_orbit_eV": 0.74, "magnetic_order": "none"}, "notes_on_the_results": {"notes": ["The remaining notes are on the crystal's structure and ground state.", "The crystal lies 7 meV per atom above another structure of this formula, one from the Materials Project in space group I-4."]}, "run_times": {"this_property": ["HSE06 single point with band energies, 2 runs (7 atoms): 10 s (3×3×3 k-mesh, bands at 1 k-point) and 25 s (5×5×5 k-mesh, bands at 3 k-points) on 16 vCPUs (AMD EPYC).", "HSE06+SOC single point with band energies (7 atoms, 3×3×3 k-mesh, bands at 1 k-point): 57 s on 16 vCPUs (AMD EPYC).", "Together these used 25 vCPU-minutes."]}}